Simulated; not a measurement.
{"formula": "Sc3Ga5O12", "space_group": "Ia-3d", "property": "electric field gradients and quadrupole couplings", "method": {"name": "r²SCAN", "program": "dft", "known_error": "In our tests on 74 crystals, 83 quadrupole couplings of various elements lay typically 10% from the measured ones, and within 25% four times in five, though small ones can be far off."}, "notes": ["The gradients are for atoms at rest. Vzz is the tensor's principal value of largest size. A coupling is the size of eQVzz/h, for the isotope's tabulated quadrupole moment Q (Stone, IAEA, INDC(NDS)-0833, 2021). A site's number counts its element's sites in the structure's order.", "The remaining notes are on the crystal's structure and ground state.", "The gap in r²SCAN is typically 20 to 30% too narrow, by our tests."], "structure": {"cell": {"a": 11.95}, "sites": [["Sc", "24c", 0.125, 0, 0.25], ["Ga", "16a", 0, 0, 0], ["Ga", "24d", 0.375, 0, 0.25], ["O", "96h", 0.0242, 0.0596, 0.6519]], "relaxed_in": "r²SCAN", "starting_structure": "a calculated one from the Alexandria database"}, "values": {"sites": {"Sc": {"Vzz_1e21_V_per_m2": 1.65, "asymmetry": 0.36, "isotope": "45Sc", "quadrupole_coupling_size_MHz": 8.78, "highest_NQR_line_MHz": 1.86}, "Ga1": {"Vzz_1e21_V_per_m2": -2.5, "asymmetry": 0.0, "Vzz_axis": "along ⟨111⟩", "isotope": "69Ga", "quadrupole_coupling_size_MHz": 10.4, "highest_NQR_line_MHz": 5.18}, "Ga2": {"Vzz_1e21_V_per_m2": -4.95, "asymmetry": 0.0, "Vzz_axis": "along ⟨100⟩", "isotope": "69Ga", "quadrupole_coupling_size_MHz": 20.5, "highest_NQR_line_MHz": 10.2}, "O": {"Vzz_1e21_V_per_m2": 4.17, "asymmetry": 0.59, "isotope": "17O", "quadrupole_coupling_size_MHz": 2.58, "highest_NQR_line_MHz": 0.73}}}, "ground_state": {"method": "r²SCAN", "program": "dft", "energy_above_hull_meV_per_atom": 51, "magnetic_order": "none"}, "notes_on_the_results": {"notes": ["By Löwdin's projections, Ga1's p orbital along the axis of Vzz holds 0.46 electrons, and the two across it 0.43 each on average; Ga2's p orbital along the axis of Vzz holds 0.47 electrons, and the two across it 0.43 each on average. These counts move charge from anions to cations, so they compare only between sites with like neighbours, and to about 0.03 electron. In our tests an imbalance of under 0.2 electron followed the gradient poorly."]}, "run_times": {"this_property": ["r²SCAN single point with electric field gradients (80 atoms, 4×4×4 k-mesh): 36 s on 16 vCPUs (Intel Xeon).", "r²SCAN single point (80 atoms, 4×4×4 k-mesh): 68 s on 16 vCPUs (Intel Xeon).", "Together these used 28 vCPU-minutes."]}}